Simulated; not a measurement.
{"formula": "NbVCrFe", "space_group": "F-43m", "property": "orbital make-up of the electronic states", "method": {"name": "r²SCAN, with Löwdin's projections of the states", "program": "our DFT code", "known_error": "In our tests on 61 crystals, our DFT code and VASP agreed within 0.05 eV on a centre and 1 point on a share nine times in ten, but another choice of orbitals often changes a share by 10 to 60% of itself, and typically moves a centre by 0.1 eV, or by 0.3 for an early metal's d and 0.7 for a metal's p."}, "notes": ["Our DFT code projects the states on free atoms' orbitals, made orthogonal by Löwdin's method, and our own script averages over energy, so counts and shares are approximate.", "A shell's centre is the mean energy of the middle 80% of its filled states, over all its element's atoms, and its marks are the means around their 10% and 90% points. Its count includes its share of the bonds, so a formally empty shell has one too.", "Energies are from the Fermi level, and states are counted down to −12 eV, or −17 for Nb 4d, V 3d and Cr 3d. A shell may have gaps between its marks, so its centre is a mean and needn't be a level. Weight in a distant band can pull a mark far out, and the centre too.", "Densities of states are of both spins, and are converged to about 5%, except beside narrow peaks and in dips. Those at the Fermi level are averaged over about 0.1 eV, so beside a steep edge they take in its tail.", "The rest of the states lies in shells that aren't named, such as most elements' outer s, or in no orbital, as between the atoms. Most metals' empty p shells aren't projected on, so their neighbours' counts and shares take in part of that weight.", "The remaining notes are on the crystal's structure and ground state.", "r²SCAN puts the magnetic metals Cr, Fe and Co too low in energy beside many of their compounds, so one that has been made can seem unstable, most of all where that element is among its competing phases.", "r²SCAN can give a metal moments that are too large, or that the real one lacks, and can choose the wrong order."], "structure": {"cell": {"a": 6.056}, "sites": [["Nb", "4a", 0, 0, 0], ["V", "4b", 0.5, 0.5, 0.5], ["Cr", "4c", 0.25, 0.25, 0.25], ["Fe", "4d", 0.75, 0.75, 0.75]], "relaxed_in": "r²SCAN", "starting_structure": "a calculated one from the Alexandria database"}, "values": {"filled_shells": {"Nb 4d": {"electrons_per_atom": 4.4, "centre_eV": -2.49, "lower_mark_eV": -4.2, "upper_mark_eV": -0.6}, "V 3d": {"electrons_per_atom": 3.8, "centre_eV": -1.9, "lower_mark_eV": -3.7, "upper_mark_eV": -0.5}, "Cr 3d": {"electrons_per_atom": 5.2, "centre_eV": -1.81, "lower_mark_eV": -3.6, "upper_mark_eV": -0.6}, "Fe 3d": {"electrons_per_atom": 6.7, "centre_eV": -2.64, "lower_mark_eV": -4.0, "upper_mark_eV": -0.9}}, "states_at_the_fermi_level_per_eV_per_atom": 0.73, "mean_states_per_eV_per_atom_in_ranges_from_the_fermi_level": {"−1.5 to 0 eV": 1.14, "−0.3 to 0 eV": 0.76, "0 to 0.3 eV": 0.69, "0 to 1.5 eV": 0.98}, "shares_at_the_fermi_level_percent": {"Nb 4d": 23, "V 3d": 22, "Cr 3d": 20, "Fe 3d": 19, "the rest": 16}, "states_at_the_fermi_level_per_eV_per_atom_of_its_element": {"Nb 4d": 0.68, "V 3d": 0.63, "Cr 3d": 0.58, "Fe 3d": 0.55}}, "ground_state": {"method": "r²SCAN", "program": "our DFT code", "energy_above_hull_meV_per_atom": 124, "magnetic_order": "ferrimagnetic"}, "notes_on_the_results": {"notes": ["Within 1.5 eV of the Fermi level the density of states, per eV and atom and averaged over about 0.1 eV, is highest (2.11) at the upper end of that range. Within 1.5 eV of the Fermi level it is lowest (0.58) at +0.35 eV."]}, "run_times": {"this_property": ["Our DFT code, r²SCAN single point with density of states (4 atoms, 10×10×10 k-mesh, 19×19×19 k-mesh for the density of states, spin-polarised): 82 s on 4 vCPUs (Intel Xeon)."]}}